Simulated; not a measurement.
{"formula": "Ho3Ir2Ge3", "space_group": "Cmcm", "property": "electric field gradients and quadrupole couplings", "method": {"name": "r²SCAN", "program": "our DFT code", "known_error": "These runs use's own PAW data, which differ from the ground state's."}, "notes": ["The gradients are for atoms at rest. Vzz is the tensor's principal value of largest size. A coupling is the size of eQVzz/h, for the isotope's tabulated quadrupole moment Q (Stone, IAEA, INDC(NDS)-0833, 2021). A site's number counts its element's sites in the structure's order.", "Spin–orbit coupling is left out, which can move the gradients at and beside Ir. In our tests it moved some heavy elements' by next to nothing, and Bi's in Bi₂Se₃ by over half.", "In our tests on five metals of lanthanides with 4f in the core, each relaxed in both codes, our DFT code's and VASP's gradients at atoms other than the lanthanide and Pt differed by up to a quarter, and small ones and their asymmetries by more.", "Any hyperfine field from the 4f moments of Ho is left out.", "The remaining notes are on the crystal's structure and ground state.", "Ho is calculated as trivalent, with its 4f electrons held in the core, so their moment and levels are left out. Its PAW file is pslibrary's, regenerated with an added f projector that was set by agreement with VASP.", "The ground state's values with spin–orbit coupling are our DFT code's without it, plus the changes that VASP finds in r²SCAN, since our DFT code can't add it with our PAW files that hold 4f electrons in the core."], "caution": "Some of these results are doubtful; see the notes after them.", "values": {"sites": {"Ho1": {"Vzz_1e21_V_per_m2": null}, "Ho2": {"Vzz_1e21_V_per_m2": null}, "Ir": {"Vzz_1e21_V_per_m2": 27.0, "asymmetry": 0.06, "Vzz_axis": "towards a neighbouring Ge", "isotope": "191Ir", "quadrupole_coupling_size_MHz": 533, "highest_NQR_line_MHz": 267}, "Ge1": {"Vzz_1e21_V_per_m2": 2.63, "asymmetry": 0.08, "isotope": "73Ge", "quadrupole_coupling_size_MHz": 12.4, "highest_NQR_line_MHz": 2.07}, "Ge2": {"Vzz_1e21_V_per_m2": 10.5, "asymmetry": 0.91, "isotope": "73Ge", "quadrupole_coupling_size_MHz": 49.8, "highest_NQR_line_MHz": 7.71}}}, "structure": {"cell": {"a": 4.28, "b": 10.382, "c": 14.205}, "sites": [["Ho", "4c", 0, 0.142, 0.25], ["Ho", "8f", 0, 0.4148, 0.11], ["Ir", "8f", 0, 0.3003, 0.6023], ["Ge", "4c", 0, 0.8433, 0.25], ["Ge", "8f", 0, 0.1236, 0.0353]], "relaxed_in": "r²SCAN", "starting_structure": "a calculated one from the Materials Project"}, "ground_state": {"method": "r²SCAN", "program": "our DFT code", "energy_above_hull_meV_per_atom": 3, "magnetic_order_without_4f_moments": "none"}, "notes_on_the_results": {"notes": ["In 10²¹ V/m², Vzz comes out as +13.0 (asymmetry 0.33) at Ho1 and −11.2 (asymmetry 0.05) at Ho2. That isn't given as a value, since the 4f electrons are frozen as a round shell, which leaves out their own gradient.", "Among the atoms of Ir, Vzz lies along 2 different directions.", "By Löwdin's projections in our DFT code, Ir's d orbitals hold 8.09 electrons, and dxy + dx²−y² − (dxz + dyz)/2 − dz² is −0.03, with z along the axis of Vzz. These counts move charge from anions to cations, so they compare only between sites with like neighbours, and to about 0.03 electron. A positive imbalance makes Vzz more positive, but uneven p orbitals, which aren't counted, often outweigh it.", "The gradient at Ir is less sure than the known error says.", "At Ge1 and Ge2, a coarser mesh of k-points may change the gradient by up to a quarter, or by 0.04 × 10²¹ V/m² where it is small.", "Where the asymmetry is near 1, Vzz's sign and axis say little."]}, "run_times": {"this_property": ["Our DFT code, r²SCAN single point with electric field gradients (16 atoms, 648 k-points): 4.0 min on 4 vCPUs (Intel Xeon).", "Our DFT code, r²SCAN single point with electric field gradients on a coarser k-mesh as a check (16 atoms, 288 k-points): 45 s on 4 vCPUs (Intel Xeon).", "Our DFT code, r²SCAN single point (16 atoms, 288 k-points): 25 s on 16 vCPUs (AMD EPYC).", "Together these used 26 vCPU-minutes."]}}